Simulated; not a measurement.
{"fragment": "SiI2", "formula": "SiI2", "face": "δ-Ni₂Si(100)", "about": "Part of a network of reactions for the thermal atomic layer deposition of Ni2Si on itself. The slab was cut from the crystal at rev-vdW-DF2's lattice (a = 5.016, b = 3.715, c = 7.040 Å), and is 6.9 Å thick, with its lowest 44% of atoms held and Ni outermost. In rev-vdW-DF2 it had the lowest surface energy, by only 1 to 3%, of 57 endings of 9 low-index faces that aren't polar, each in its smallest cell, at chemical potentials midway between those of the film's equilibria with its two neighbouring solids. In rev-vdW-DF2's tests of this slab with Cl, CO and an adatom, a finer k-mesh than the energies' moved an energy of adsorption by up to 0.007 eV (0.5%), a wider cell (where the site was the same) by 0.009 eV (0.7%), and more held layers by 0.07 eV (5.0%), where the percentages are of those energies' mean size. The film is taken to be this form of the crystal, though it may grow in another, or be amorphous.", "method": "Plane-wave PAW DFT. rev-vdW-DF2 made the structures and vibrations, from starts that learned potentials proposed, and r²SCAN+rVV10, optB88-vdW and RPBE are single points on those structures. optB88-vdW is close kin to rev-vdW-DF2, so their agreement shows little, and RPBE has no dispersion, so it binds large fragments too weakly. A star marks what is adsorbed. Each fragment is alone in its cell on a clean face, where a film that grows is crowded and rough. Energies are electronic, with no zero-point energy unless they say so. The slab is Ni48Si24, with its lowest 32 atoms held, in a cell of 1.05 nm² by 22.5 Å, with a dipole correction. Its k-mesh is 2×2 shifted for structures and 3×3 for energies, which are extrapolated from a Gaussian smearing of 0.2 eV. Each energy had a search for lower electronic states. rev-vdW-DF2's also tested for a magnet, and the other methods have spin only where it found one. Free molecules and solids were relaxed in rev-vdW-DF2 too, in cells and meshes of their own, and each method has one cutoff for them and the slab. Atoms count as bonded within 1.22 times the sum of their covalent radii plus 0.1 Å, and hollows of different stacking aren't told apart. Wavenumbers are with the slab held still, so by the reduced mass the stretch of a bond to one of its atoms is too low, by up to about half where that atom is much the lighter.", "search": "The learned potential PET-MAD relaxed 112 starts, which were made by docking it at random sites. It then tried 64 changes to the lowest. Another learned potential relaxed 144 more starts. DFT relaxed 6 of the proposed structures. Its state came from none of those searches' starts, but from a second search or a saddle's descent.", "known_errors": ["Against 9 binding energies of H, O and small molecules on Ru, Rh and Ir, derived from measurements, the mean absolute error was 0.33 eV (29% of the mean size) in rev-vdW-DF2, 0.49 (43%) in r²SCAN+rVV10, 0.33 (29%) in optB88-vdW and 0.29 (25%) in RPBE. In rev-vdW-DF2, all of them were too strong. RPBE's error is mostly that of NH₃ and two alkanes, which it binds too weakly or not at all. In rev-vdW-DF2, 7 differences between them of over 0.2 eV (0.61 on average) were 25% off, and 100% had the right sign. So rev-vdW-DF2 missed our pass mark (0.2 eV and 25%, with differences under 50% off and 85% right in sign). Trends between faces are barely tested. No measured case had a halogen, a precursor or a large ligand, or was on Mo or a compound.", "A random 75 early fragments were searched again, about three times as hard and from another seed. In rev-vdW-DF2 that found a state over 0.1 eV lower (3% of a mean formation energy) in 6 of them, by at most 0.8 eV. The larger ones among them had had about 50 to 65 starts on PET-MAD, where later ones have 112."], "first_starts_that_became_something_else_on_PET-MAD": {"SiI* + I*": 38, "2 I* + Si*": 24}, "adsorption_energy_eV": {"reaction": "SiI2(g) → SiI2*", "rev-vdW-DF2": -3.64, "r²SCAN+rVV10": -3.99, "optB88-vdW": -3.49, "RPBE": -2.39, "range": "1.60 eV, 47% of their mean size (0.50 eV without RPBE)", "signs": "agree"}, "formation_energy_eV": {"reaction": "2 HI(g) + SiH4(g) → SiI2* + 3 H2(g)", "rev-vdW-DF2": -3.72, "r²SCAN+rVV10": -3.81, "optB88-vdW": -3.62, "RPBE": -2.42, "range": "1.39 eV, 41% of their mean size (0.19 eV without RPBE)", "signs": "agree"}, "desorption": {"about": "Whole, by detailed balance with an ideal gas, assuming that every collision sticks with no barrier, on 15 sites a nm². It may react sooner. The adsorbate's atoms vibrate harmonically on a rigid slab, with imaginary modes and those under 50 cm⁻¹ raised to that, which understates the entropy of what is loosely bound.", "°C": [200, 300, 400], "rev-vdW-DF2_zero_point_change_on_adsorbing_eV": 0.02, "free_energy_of_adsorption_at_10_Pa_eV": {"rev-vdW-DF2": [-2.29, -2.02, -1.75], "r²SCAN+rVV10": [-2.64, -2.38, -2.11], "optB88-vdW": [-2.14, -1.87, -1.61], "RPBE": [-1.04, -0.77, -0.51]}, "log10_rate_constant_per_s": {"rev-vdW-DF2": [-20.7, -14.1, -9.5], "r²SCAN+rVV10": [-24.5, -17.2, -12.2], "optB88-vdW": [-19.1, -12.8, -8.4], "RPBE": [-7.4, -3.2, -0.2], "range": [17.1, 14.0, 12.0], "range_without_RPBE": [5.4, 4.4, 3.8]}}, "in_rev-vdW-DF2": {"bonded": "I to 2 Ni (×2); Si to 2 Ni and 1 Si", "bonds_to_the_slab_Å": {"I1–Ni(s)": [2.56, 2.65], "Si2–Ni(s)": [2.21, 2.32], "Si2–Si(s)": [2.79], "I3–Ni(s)": [2.58, 2.6]}, "own_bonds_Å": {"Si2–I3": 3.01}, "bader_charge_e": 0.04, "bader_charges_e": {"I1": -0.21, "Si2": 0.49, "I3": -0.23}, "work_function_eV": {"clean": 4.95, "with_it": 4.87}, "d_band_centre_of_the_bonded_atoms_when_clean_eV": -1.45, "largest_move_of_a_slab_atom_Å": 0.34, "wavenumbers_cm-1": "37 39 58 77 104 107 121 174 290", "poses_and_their_eV_above_it_on_the_structures_mesh": [["I to 2 Ni (×2); Si to 2 Ni and 1 Si", 0.0], ["I to 2 Ni (×2); Si to 2 Ni", 0.12], ["Si to 3 Ni and 1 Si; I to 2 Ni", 0.16], ["I to 2 Ni; Si to 2 Ni; I to 1 Ni", 0.19], ["I to 1 Ni (×2); Si to 3 Ni and 1 Si", 0.3], ["I to 1 Ni (×2); Si to 3 Ni and 2 Si", 0.35]], "structure_Å": "I1 0.00 0.00 1.95; Si2 3.23 -0.11 1.46; I3 5.29 -2.22 2.08; Ni(s) 1.59 -0.99 0.08; Ni(s) -0.98 1.40 0.05; Si(s) 3.84 -1.41 -0.92; Ni(s) 3.40 0.79 -0.54; Ni(s) 6.06 -1.73 -0.36; Ni(s) 4.33 -3.57 0.09"}, "notes_on_the_results": {"doubts": ["It is 0.12 eV higher in rev-vdW-DF2 in the lowest pose found with no bond past the usual limit."]}, "run_times": ["a search for a fragment's poses with the learned potential PET-MAD (75 atoms): 356 s on 16 vCPUs (AMD EPYC).", "relaxations with a learned potential, and not DFT (75 atoms): 21 s on one shared H100.", "rev-vdW-DF2 relaxation of a slab, 7 runs (72 to 75 atoms): 23 to 109 s each on 16 vCPUs (AMD EPYC, Intel Xeon).", "rev-vdW-DF2 single point on a slab, with a search for lower electronic states, 3 runs (72 to 75 atoms): 21 to 798 s each on 16 vCPUs (AMD EPYC, Intel Xeon).", "r²SCAN+rVV10 single point on a slab, with a search for lower electronic states, 2 runs (72 to 75 atoms): 89 to 191 s each on 16 vCPUs (AMD EPYC, Intel Xeon).", "optB88-vdW single point on a slab, with a search for lower electronic states, 2 runs (72 to 75 atoms): 32 to 41 s each on 16 vCPUs (AMD EPYC).", "RPBE single point on a slab, with a search for lower electronic states, 2 runs (72 to 75 atoms): 26 to 38 s each on 16 vCPUs (AMD EPYC).", "rev-vdW-DF2 force constants of an adsorbate by finite differences in the DFT code (75 atoms): 292 s on 16 vCPUs (Intel Xeon)."]}